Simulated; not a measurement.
{"formula": "Y3Sc2Ge3", "space_group": "P6_3/mcm", "property": "magnetic moments under pressure", "method": {"name": "r²SCAN, from cells of slightly less and more volume with the shape and atoms relaxed, at 0 K", "program": "dft", "known_error": "In our tests of r²SCAN on three strongly magnetic metals, the net moment's fall with pressure was within 12% of the measured one in two of them, but three times too small in YFe₂, and in 29 crystals whose d ln m/d ln V was 1 or more, another meta-GGA found no magnetic order in half, and typically differed by a factor of two in the rest."}, "caution": "The crystal's structure or ground state is in some doubt; see the notes after the results.", "values": {"log_moment_slope_with_log_volume": 3.06, "hydrostatic_bulk_modulus_GPa": 79.2}, "structure": {"cell": {"a": 8.33, "c": 6.119}, "sites": [["Y", "6g", 0.2465, 0, 0.25], ["Sc", "4d", "1/3", "2/3", 0], ["Ge", "6g", 0.603, 0, 0.25]], "relaxed_in": "r²SCAN", "starting_structure": "a calculated one, made by putting other elements into a structure from the Materials Project or the Crystallography Open Database and relaxing it with the learned potential PET-OMat"}, "ground_state": {"method": "r²SCAN", "program": "dft", "energy_above_hull_meV_per_atom": 2, "magnetic_order": "ferromagnetic", "kind_of_order_is_decided_in_this_method": false}, "notes_on_the_results": {"notes": ["With 2% less and more volume (steps of 0.02 in ln V), and the shape and atoms relaxed, in the same magnetic order, the pressure changes by +1.65 and −1.52 GPa, which is a bulk modulus of 79.2 GPa. Each 1% of volume changes a by 0.29% and c by 0.42%.", "The integral of the spin density's size, which is 0.12 μB per atom, changes by −6.72% when squeezed and by +5.50% when stretched, so d ln m/d ln V is 3.06. The net moment changes by −0.045 and +0.035 μB per formula unit.", "The remaining notes are on the crystal's structure and ground state.", "The magnetic order is undecided, since the lowest states are too close to rank with confidence. DFT often gives a metal weak moments that the real one lacks, so this one's may not be real."]}, "run_times": {"this_property": ["r²SCAN relaxation in a fixed cell, 5 runs (16 atoms, 288 k-points, spin-polarised): from 54 s (1 step) to 86 s (3 steps) on 16 vCPUs (Intel Xeon), summing to 5.7 min."]}}